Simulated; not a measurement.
{"formula": "Ti2GeC", "space_group": "P6_3/mmc", "property": "the elastic constants, and the bulk, shear and Young's moduli", "method": {"name": "small strains, starting from the crystal as relaxed in r²SCAN+D3", "program": "our DFT code", "run_in": "r²SCAN+D3", "as_run": ["Our DFT code strained the relaxed crystal, in r²SCAN+D3."], "in_general": "The cell is strained slightly along each independent direction, its atoms are relaxed, and the elastic constants are read from the stresses, in the ground state's own method and magnetic order. The moduli are Hill's means for a dense polycrystal at 0 K. They say how a perfect crystal gives at first, and nothing of when it yields or breaks. Our DFT code, VASP or ABINIT gives the forces and stresses, and our own scripts fit the constants to them. Outside our DFT code they also relax the atoms, and they correct VASP's stress for its cutoff."}, "notes": ["Our DFT code strained the relaxed crystal, in r²SCAN+D3."], "structure": {"cell": {"a": 3.066, "c": 12.849}, "sites": [["Ti", "4f", "1/3", "2/3", 0.5897], ["Ge", "2c", "1/3", "2/3", 0.25], ["C", "2a", 0, 0, 0]], "relaxed_in": "r²SCAN+D3", "starting_structure": "a calculated one from the Materials Project"}, "values": {"bulk_modulus_in_GPa": 173, "shear_modulus_in_GPa": 120, "Young's_modulus_in_GPa": 292}, "notes_on_the_results": {"notes": ["Elastic constants in GPa (atoms relaxed under strains of about 2%, x along a and y in the plane of a and b): C₁₁ = 316, C₁₂ = 84.9, C₁₃ = 108, C₃₃ = 327, C₄₄ = 133.", "A polycrystal, by Hill's mean: bulk modulus 173 GPa, shear modulus 120 GPa, Young's modulus 292 GPa, Poisson's ratio 0.22."]}, "run_times": {"this_calculation": ["Our DFT code, r²SCAN+D3 relaxation in a fixed cell for the elastic constants, 4 runs (8 atoms, 2,904 k-points): from 13 s (3 steps) to 80 s (5 steps) on 16 vCPUs (AMD EPYC), summing to 3.0 min."]}}